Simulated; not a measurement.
{"formula": "Y2Si2O7", "space_group": "P-1", "property": "Raman spectrum", "method": {"name": "harmonic modes at Γ, from force constants, Born charges and Raman tensors by perturbation theory in r²SCAN, with Placzek's formula for a powder's areas at 532 nm and 300 K, off resonance", "program": "The DFT code, with our own scripts for the modes, their symmetries and their areas", "known_error": "In our tests on 40 insulators, half of 110 measured Raman lines were met within 1.4%, and nine in ten within 7%; the line of largest area was the one that is measured strongest in 8 of 10 crystals (whose spectra we took from memory), and no efficiency was set against a measured one."}, "notes": ["Strongest means of largest area. Widths aren't calculated, and a narrow line may stand taller.", "Only a few kinds of bond are examined in naming a mode's motion, so it may also stretch others.", "The remaining notes are on the crystal's structure and ground state.", "A real form can lie above another if it is made at high pressure or temperature. DFT can also misrank two forms, as r²SCAN puts rutile above anatase, and hcp Co above bcc.", "The gap in r²SCAN is typically 20 to 30% too narrow, by our tests."], "caution": "Some of these results are doubtful; see the notes after them.", "values": {"lines_allowed_by_symmetry": 66, "strongest_line_cm-1": 384, "strongest_line_percent_of_area": 6, "strongest_line_efficiency_1e-9_per_cm_per_sr": 9.7, "total_efficiency_1e-9_per_cm_per_sr": 160, "lines": [{"frequency_cm-1": 55, "symmetry": "Ag", "area_percent_of_strongest": 24, "kinetic_energy_and_motion": "Y 72%, O 19%"}, {"frequency_cm-1": 70, "symmetry": "Ag", "area_percent_of_strongest": 23, "kinetic_energy_and_motion": "Y 64%, O 29%"}, {"frequency_cm-1": 85, "symmetry": "Ag", "area_percent_of_strongest": 27, "kinetic_energy_and_motion": "Y 67%, O 25%"}, {"frequency_cm-1": 97, "symmetry": "Ag", "area_percent_of_strongest": 24, "kinetic_energy_and_motion": "Y 69%, O 25%"}, {"frequency_cm-1": 109, "symmetry": "Ag", "area_percent_of_strongest": 16, "kinetic_energy_and_motion": "Y 68%, O 24%"}, {"frequency_cm-1": 124, "symmetry": "Ag", "area_percent_of_strongest": 23, "kinetic_energy_and_motion": "Y 77%, O 18%"}, {"frequency_cm-1": 133, "symmetry": "Ag", "area_percent_of_strongest": 46, "kinetic_energy_and_motion": "O 44%, Y 34%, Si 22%"}, {"frequency_cm-1": 138, "symmetry": "Ag", "area_percent_of_strongest": 18, "kinetic_energy_and_motion": "Y 52%, O 38%"}, {"frequency_cm-1": 141, "symmetry": "Ag", "area_percent_of_strongest": 5, "kinetic_energy_and_motion": "Y 84%"}, {"frequency_cm-1": 156, "symmetry": "Ag", "area_percent_of_strongest": 7, "kinetic_energy_and_motion": "Y 67%, O 21%"}, {"frequency_cm-1": 171, "symmetry": "Ag", "area_percent_of_strongest": 16, "kinetic_energy_and_motion": "Y 44%, O 38%, Si 17%"}, {"frequency_cm-1": 178, "symmetry": "Ag", "area_percent_of_strongest": 16, "kinetic_energy_and_motion": "O 52%, Y 35%"}, {"frequency_cm-1": 181, "symmetry": "Ag", "area_percent_of_strongest": 15, "kinetic_energy_and_motion": "Y 63%, O 31%"}, {"frequency_cm-1": 193, "symmetry": "Ag", "area_percent_of_strongest": 6, "kinetic_energy_and_motion": "O 61%, Y 25%"}, {"frequency_cm-1": 199, "symmetry": "Ag", "area_percent_of_strongest": 27, "kinetic_energy_and_motion": "O 69%, Y 18%"}, {"frequency_cm-1": 209, "symmetry": "Ag", "area_percent_of_strongest": 21, "kinetic_energy_and_motion": "O 69%, Y 16%, Si 15%"}, {"frequency_cm-1": 216, "symmetry": "Ag", "area_percent_of_strongest": 9, "kinetic_energy_and_motion": "O 51%, Y 37%"}, {"frequency_cm-1": 225, "symmetry": "Ag", "area_percent_of_strongest": 18, "kinetic_energy_and_motion": "O 54%, Y 36%"}, {"frequency_cm-1": 239, "symmetry": "Ag", "area_percent_of_strongest": 41, "kinetic_energy_and_motion": "O 72%, Y 19%"}, {"frequency_cm-1": 245, "symmetry": "Ag", "area_percent_of_strongest": 27, "kinetic_energy_and_motion": "O 65%, Y 20%"}, {"frequency_cm-1": 251, "symmetry": "Ag", "area_percent_of_strongest": 28, "kinetic_energy_and_motion": "O 80%"}, {"frequency_cm-1": 257, "symmetry": "Ag", "area_percent_of_strongest": 43, "kinetic_energy_and_motion": "O 71%, Y 17%"}, {"frequency_cm-1": 272, "symmetry": "Ag", "area_percent_of_strongest": 16, "kinetic_energy_and_motion": "O 65%, Y 26%; stretches Y–O"}, {"frequency_cm-1": 275, "symmetry": "Ag", "area_percent_of_strongest": 14, "kinetic_energy_and_motion": "O 62%, Y 28%; stretches Y–O"}, {"frequency_cm-1": 281, "symmetry": "Ag", "area_percent_of_strongest": 36, "kinetic_energy_and_motion": "O 68%, Y 21%; stretches Y–O"}, {"frequency_cm-1": 286, "symmetry": "Ag", "area_percent_of_strongest": 10, "kinetic_energy_and_motion": "O 74%"}, {"frequency_cm-1": 293, "symmetry": "Ag", "area_percent_of_strongest": 16, "kinetic_energy_and_motion": "O 73%, Si 18%; stretches Y–O"}, {"frequency_cm-1": 295, "symmetry": "Ag", "area_percent_of_strongest": 34, "kinetic_energy_and_motion": "O 72%; stretches Y–O"}, {"frequency_cm-1": 307, "symmetry": "Ag", "area_percent_of_strongest": 40, "kinetic_energy_and_motion": "O 66%, Y 20%; stretches Y–O"}, {"frequency_cm-1": 315, "symmetry": "Ag", "area_percent_of_strongest": 68, "kinetic_energy_and_motion": "O 76%; bends Si₃O₁₀ groups"}, {"frequency_cm-1": 334, "symmetry": "Ag", "area_percent_of_strongest": 10, "kinetic_energy_and_motion": "O 74%, Si 19%"}, {"frequency_cm-1": 358, "symmetry": "Ag", "area_percent_of_strongest": 39, "kinetic_energy_and_motion": "O 87%; bends Si₃O₁₀ groups"}, {"frequency_cm-1": 367, "symmetry": "Ag", "area_percent_of_strongest": 19, "kinetic_energy_and_motion": "O 85%; bends Si₃O₁₀ groups"}, {"frequency_cm-1": 376, "symmetry": "Ag", "area_percent_of_strongest": 40, "kinetic_energy_and_motion": "O 80%, Si 15%; bends Si₃O₁₀ groups"}, {"frequency_cm-1": 384, "symmetry": "Ag", "area_percent_of_strongest": 100, "kinetic_energy_and_motion": "O 75%, Si 20%; bends Si₃O₁₀ groups"}, {"frequency_cm-1": 395, "symmetry": "Ag", "area_percent_of_strongest": 14, "kinetic_energy_and_motion": "O 80%, Si 17%; bends Si₃O₁₀ groups"}, {"frequency_cm-1": 417, "symmetry": "Ag", "area_percent_of_strongest": 25, "kinetic_energy_and_motion": "O 80%, Si 17%; stretches Y–O"}, {"frequency_cm-1": 446, "symmetry": "Ag", "area_percent_of_strongest": 21, "kinetic_energy_and_motion": "O 76%, Si 20%; stretches Y–O"}, {"frequency_cm-1": 449, "symmetry": "Ag", "area_percent_of_strongest": 25, "kinetic_energy_and_motion": "O 82%, Si 16%"}, {"frequency_cm-1": 463, "symmetry": "Ag", "area_percent_of_strongest": 13, "kinetic_energy_and_motion": "O 75%, Si 23%; bends Si₃O₁₀ groups"}, {"frequency_cm-1": 486, "symmetry": "Ag", "area_percent_of_strongest": 31, "kinetic_energy_and_motion": "O 86%; bends Si₃O₁₀ groups"}, {"frequency_cm-1": 496, "symmetry": "Ag", "area_percent_of_strongest": 27, "kinetic_energy_and_motion": "O 86%; bends Si₃O₁₀ groups"}, {"frequency_cm-1": 514, "symmetry": "Ag", "area_percent_of_strongest": 10, "kinetic_energy_and_motion": "O 80%, Si 18%; bends Si₃O₁₀ groups"}, {"frequency_cm-1": 522, "symmetry": "Ag", "area_percent_of_strongest": 5, "kinetic_energy_and_motion": "O 80%, Si 18%; stretches Y–O"}, {"frequency_cm-1": 534, "symmetry": "Ag", "area_percent_of_strongest": 16, "kinetic_energy_and_motion": "O 76%, Si 23%; bends Si₃O₁₀ groups"}, {"frequency_cm-1": 544, "symmetry": "Ag", "area_percent_of_strongest": 5, "kinetic_energy_and_motion": "O 74%, Si 23%; bends Si₃O₁₀ groups"}, {"frequency_cm-1": 554, "symmetry": "Ag", "area_percent_of_strongest": 9, "kinetic_energy_and_motion": "O 79%, Si 19%; stretches Y–O"}, {"frequency_cm-1": 564, "symmetry": "Ag", "area_percent_of_strongest": 7, "kinetic_energy_and_motion": "O 80%, Si 18%; stretches Y–O"}, {"frequency_cm-1": 577, "symmetry": "Ag", "area_percent_of_strongest": 19, "kinetic_energy_and_motion": "O 79%, Si 19%; bends Si₃O₁₀ groups"}, {"frequency_cm-1": 586, "symmetry": "Ag", "area_percent_of_strongest": 5, "kinetic_energy_and_motion": "O 79%, Si 19%; bends Si₃O₁₀ groups"}, {"frequency_cm-1": 686, "symmetry": "Ag", "area_percent_of_strongest": 5, "kinetic_energy_and_motion": "O 50%, Si 50%; stretches Si–O"}, {"frequency_cm-1": 725, "symmetry": "Ag", "area_percent_of_strongest": 100, "kinetic_energy_and_motion": "O 71%, Si 29%; stretches Si–O symmetrically"}, {"frequency_cm-1": 829, "symmetry": "Ag", "area_percent_of_strongest": 3, "kinetic_energy_and_motion": "O 80%, Si 20%; stretches Si–O"}, {"frequency_cm-1": 860, "symmetry": "Ag", "area_percent_of_strongest": 6, "kinetic_energy_and_motion": "O 70%, Si 30%; stretches Si–O antisymmetrically"}, {"frequency_cm-1": 868, "symmetry": "Ag", "area_percent_of_strongest": 43, "kinetic_energy_and_motion": "O 79%, Si 21%; stretches Si–O"}, {"frequency_cm-1": 886, "symmetry": "Ag", "area_percent_of_strongest": 9, "kinetic_energy_and_motion": "O 67%, Si 33%; stretches Si–O antisymmetrically"}, {"frequency_cm-1": 899, "symmetry": "Ag", "area_percent_of_strongest": 91, "kinetic_energy_and_motion": "O 88%; stretches Si–O"}, {"frequency_cm-1": 915, "symmetry": "Ag", "area_percent_of_strongest": 1, "kinetic_energy_and_motion": "O 73%, Si 27%; stretches Si–O"}, {"frequency_cm-1": 944, "symmetry": "Ag", "area_percent_of_strongest": 52, "kinetic_energy_and_motion": "O 62%, Si 37%; stretches Si–O"}, {"frequency_cm-1": 947, "symmetry": "Ag", "area_percent_of_strongest": 15, "kinetic_energy_and_motion": "O 64%, Si 36%; stretches Si–O antisymmetrically"}, {"frequency_cm-1": 967, "symmetry": "Ag", "area_percent_of_strongest": 46, "kinetic_energy_and_motion": "O 59%, Si 41%; stretches Si–O antisymmetrically"}, {"frequency_cm-1": 973, "symmetry": "Ag", "area_percent_of_strongest": 4, "kinetic_energy_and_motion": "O 59%, Si 41%; stretches Si–O antisymmetrically"}, {"frequency_cm-1": 980, "symmetry": "Ag", "area_percent_of_strongest": 15, "kinetic_energy_and_motion": "O 76%, Si 24%; stretches Si–O antisymmetrically"}, {"frequency_cm-1": 981, "symmetry": "Ag", "area_percent_of_strongest": 41, "kinetic_energy_and_motion": "O 60%, Si 40%; stretches Si–O antisymmetrically"}, {"frequency_cm-1": 1017, "symmetry": "Ag", "area_percent_of_strongest": 24, "kinetic_energy_and_motion": "O 59%, Si 41%; stretches Si–O antisymmetrically"}, {"frequency_cm-1": 1023, "symmetry": "Ag", "area_percent_of_strongest": 48, "kinetic_energy_and_motion": "O 63%, Si 37%; stretches Si–O"}], "optical_modes_by_where_symmetry_allows_them": {"Raman": "66Ag", "infrared": "63Au"}, "mean_electronic_permittivity": 3.29}, "structure": {"cell": {"a": 6.608, "b": 6.637, "c": 12.031, "alpha": 94.32, "beta": 91.03, "gamma": 91.83}, "sites": [["Y", "2i", 0.0496, 0.328, 0.1155], ["Y", "2i", 0.1168, 0.0909, 0.3584], ["Y", "2i", 0.3278, 0.8264, 0.1086], ["Y", "2i", 0.3693, 0.219, 0.6332], ["Si", "2i", 0.1442, 0.6262, 0.3808], ["Si", "2i", 0.1549, 0.1486, 0.8844], ["Si", "2i", 0.3775, 0.7251, 0.5947], ["Si", "2i", 0.4882, 0.6659, 0.8247], ["O", "2i", -0.0001, 0.6671, 0.0816], ["O", "2i", 0.0026, 0.9858, 0.8145], ["O", "2i", 0.0372, 0.2283, 0.5753], ["O", "2i", 0.0738, 0.4176, 0.3122], ["O", "2i", 0.2274, 0.9041, 0.6233], ["O", "2i", 0.2318, 0.0841, 0.0041], ["O", "2i", 0.288, 0.7811, 0.3136], ["O", "2i", 0.2863, 0.5741, 0.4897], ["O", "2i", 0.3003, 0.7058, 0.9057], ["O", "2i", 0.3478, 0.212, 0.8141], ["O", "2i", 0.3548, 0.488, 0.1261], ["O", "2i", 0.3823, 0.1373, 0.2114], ["O", "2i", 0.402, 0.569, 0.6947], ["O", "2i", 0.4142, 0.1732, 0.447]], "relaxed_in": "r²SCAN", "starting_structure": "a measured one from the Crystallography Open Database"}, "ground_state": {"method": "r²SCAN", "program": "dft", "energy_above_hull_meV_per_atom": 7, "magnetic_order": "none"}, "notes_on_the_results": {"notes": ["The line at 725 cm⁻¹ is 100% as strong as the strongest, so a small error could make them change places.", "In the vibration at 384 cm⁻¹, with the largest move of an atom taken as 0.1 Å, the first-order changes of length include −0.08 to +0.09 Å for Y–O (2.19 to 2.54 Å long, and changing most at 2.26).", "For the three strongest lines, the sites with at least 15% of the kinetic energy are: none in the Ag line at 384 cm⁻¹; O13 (22%) and O8 (21%) in the Ag line at 725 cm⁻¹; O2 (39%) in the Ag line at 899 cm⁻¹. An element's sites are numbered in the structure's order.", "A separate calculation of its harmonic spectrum, by frozen waves, found no imaginary mode at its own wavevectors.", "The remaining notes are on the crystal's structure and ground state.", "The crystal lies 7 meV per atom above another structure of this formula, a measured one (COD 2013549) in space group C2/m."]}, "run_times": {"this_property": ["r²SCAN DFPT Γ-point phonons, permittivity and Born charges with their ground state (44 atoms, 18 k-points, further k-points of its own for the field's response): 4.4 min on 16 vCPUs (Intel Xeon).", "r²SCAN DFPT Raman tensors and χ⁽²⁾ with their ground state (44 atoms, 18 k-points, further k-points of its own for the field's response): 2.6 min on 16 vCPUs (Intel Xeon).", "Together these used 1.9 vCPU-hours."]}}